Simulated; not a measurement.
{"formula": "HfZrAuN", "space_group": "Cmcm", "property": "Mössbauer parameters", "of": {"nucleus": "197Au"}, "method": {"name": "r²SCAN", "program": "dft", "known_error": "Those of linear gold(I) were 11 to 38% too small, and those of square-planar gold(III) up to 1.9 mm/s off, most of all where the measured one is near zero."}, "notes": ["Spin–orbit coupling is left out, which can move the gradients at and beside Hf and Au. In our tests it moved some heavy elements' by next to nothing, and Bi's in Bi₂Se₃ by over half.", "The line was fitted to shifts from −1.47 to +2.45 mm/s, so one outside that range may be further off."], "structure": {"cell": {"a": 3.247, "b": 17.19, "c": 4.515}, "sites": [["Hf", "4c", 0, 0.2115, 0.25], ["Zr", "4c", 0, 0.3927, 0.25], ["Au", "4c", 0, 0.0466, 0.25], ["N", "4c", 0, 0.7998, 0.25]], "relaxed_in": "r²SCAN", "starting_structure": "a calculated one from the Open Quantum Materials Database"}, "values": {"sites": {"Au": {"isomer_shift_mm_per_s": null, "quadrupole_splitting_mm_per_s": 3.12, "Vzz_1e21_V_per_m2": 29.4, "asymmetry": 0.08, "Vzz_axis": "along a"}}}, "ground_state": {"method": "r²SCAN", "program": "dft", "energy_above_hull_meV_per_atom": 0, "magnetic_order": "none"}, "notes_on_the_results": {"notes": ["The parameters are for atoms at rest. Velocities are for the γ ray of 77.3 keV. The splitting has the sign of eQVzz, for the ground level's tabulated quadrupole moment Q of +547 mb (Stone, IAEA, INDC(NDS)-0833, 2021).", "At Au the isomer shift comes out as +4.94 mm/s.", "By Löwdin's projections in the DFT code, Au's d orbitals hold 9.55 electrons, and dxy + dx²−y² − (dxz + dyz)/2 − dz² is −0.07, with z along the axis of Vzz. These counts move charge from anions to cations, so they compare only between sites with like neighbours, and to about 0.03 electron. A positive imbalance makes Vzz more positive, but uneven p orbitals, which aren't counted, often outweigh it.", "The isomer shift is against a source in Pt, from the density at the nucleus by a straight line that is fitted to the measured shifts of 12 sites. It misses those by nearly a fifth of their range, so the shift isn't given as a value."]}, "run_times": {"this_property": ["r²SCAN single point with electric field gradients (8 atoms, 3,000 k-points): 73 s on 4 vCPUs (Intel Xeon).", "r²SCAN single point with electric field gradients on a coarser k-mesh as a check (8 atoms, 1,440 k-points): 52 s on 4 vCPUs (Intel Xeon).", "r²SCAN single point (8 atoms, 825 k-points): 36 s on 4 vCPUs (AMD EPYC).", "Together these used 11 vCPU-minutes."]}}